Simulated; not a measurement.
{"formula": "PbBr2", "space_group": "Pnma", "property": "relaxed structure and ground state", "method": {"name": "optB88-vdW", "program": "VASP 6.6.1", "in_general": "The crystal is relaxed with density functional theory in VASP, a plane-wave PAW code, using optB88-vdW, a nonlocal van der Waals functional, with spin. DFT starts from a learned potential's guess (PET-MAD or PET-OMat) where that lies near the starting structure, and from the starting structure too where the guess goes far. A few collinear magnetic orders are tried wherever a moment survives, and the relaxation keeps the starting symmetry unless such an order lowers it. All this is at 0 K, for perfectly ordered crystals, without zero-point energy, spin–orbit coupling or a Hubbard U. VASP gives the energies, forces and stresses, and our own optimiser moves the atoms and the cell, with the stress corrected for the finite cutoff.", "caveats": ["Spin–orbit coupling, which is left out, may narrow this gap. In our tests on 186 insulators with lead, pooled over methods from PBE and r²SCAN to hybrids and G₀W₀, it took 0.3 eV off the gap in the median, and up to 1.4."]}, "values": {"volume_Å3_per_atom": 31.02, "density_g_per_cm3": 6.55, "formation_energy_eV_per_atom": -0.955, "band_gap_eV": 3.03, "least_direct_gap_eV": 3.14, "magnetic_order": "none"}, "structure": {"cell": {"a": 8.058, "b": 4.766, "c": 9.693}, "sites": [["Pb", "4c", 0.2338, 0.25, 0.0888], ["Br", "4c", 0.0156, 0.25, 0.838], ["Br", "4c", 0.1417, 0.25, 0.4184]], "relaxed_in": "optB88-vdW", "starting_structure": "a measured one from the Crystallography Open Database", "before_relaxation": {"space_group": "Pnma", "cell": {"a": 8.068, "b": 4.767, "c": 9.466}, "sites": [["Pb", "4c", 0.235, 0.25, 0.087], ["Br", "4c", 0.02, 0.25, 0.83], ["Br", "4c", 0.14, 0.25, 0.43]]}}, "measured": ["Measured at an unlisted temperature: a = 8.068 Å, b = 4.767 Å and c = 9.466 Å (Wyckoff, Crystal Structures, volume 1, 1963; COD 9009196). The relaxed volume is 2.2% larger. In the measured cell, the relaxed fractional coordinates put every atom within 0.12 Å of its measured place."], "notes_on_the_results": {"notes": ["Relaxed PbBr₂: space group Pnma, 12 atoms in the primitive cell, 31.02 Å³ per atom, 6.55 g/cm³", "Neighbours: Pb has 7 Br at 3.00 to 3.29 Å. Br1 has 3 Pb (1 at 3.00 and 2 at 3.20 Å). Br2 has 4 Pb (2 at 3.07, 1 at 3.28 and 1 at 3.29 Å).", "Formation energy: −0.955 eV per atom, from fcc Pb (space group Fm-3m) and solid Br₂ (space group Cmce).", "Magnetism: no moments survive from a start with parallel spins.", "Band gap (optB88-vdW): 3.03 eV, indirect, from a point near k = (0.36, 0.46, 0.03) to a point near k = (0.41, 0, 0.39). The least direct gap is 3.14 eV, at a point near k = (0.33, 0.31, 0). Spin–orbit coupling, which is left out, may narrow this gap. In our tests on 186 insulators with lead, pooled over methods from PBE and r²SCAN to hybrids and G₀W₀, it took 0.3 eV off the gap in the median, and up to 1.4. Here k is in the reciprocal axes of the conventional cell."]}, "run_times": {"this_calculation": ["VASP, optB88-vdW single point (12 atoms, 16 k-points, spin-polarised, light settings): 90 s on 16 vCPUs (AMD EPYC).", "The learned potential PET-OMat, finite-difference Hessian to precondition DFT's relaxation, 2 runs (12 atoms): 9 to 10 s each on 4 vCPUs (AMD EPYC).", "VASP, optB88-vdW relaxation, 2 runs (12 atoms): 2.5 min (60 k-points, 3 steps) and 4.0 min (16 k-points, 5 steps) on 16 vCPUs.", "VASP, optB88-vdW single point with band energies (12 atoms, 45 k-points, bands at 218 k-points): 5.2 min on 16 vCPUs (AMD EPYC).", "Together these used 3.5 vCPU-hours."]}}